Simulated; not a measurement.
{"subject": "Diffusion of La along the coincidence interface of Cu(111) with N-terminated TiN(111)", "series": ["Solutes and the host's own atoms diffusing along the coincidence interface of Cu(111) with N-terminated TiN(111), in which the moving element changes", "Diffusion of La along interfaces of Cu (fcc), in which the liner or cap changes"], "method": "Plane-wave PAW r²SCAN, at a cutoff of 510 eV, with no spin–orbit coupling, zero-point energy, tunnelling or entropy. The periodic cell has 147 sites and one defect, 8.8 Å from its images. Its size is fixed, as are the atoms at its second interface, 14.0 Å away through the Cu and 8.9 Å on the other side. The perfect crystal's cell has 108 sites, and meshes that are about as dense. A learned potential proposed the defect's forms and the hops between them, some of several atoms at once, from 4.5 Å into the Cu, where heights are negative, to 1.0 Å beyond the interface. The guest wasn't tried on the sites of the TiN or inside that, where it may lie lower. An optimiser of ours then relaxed on r²SCAN's forces the forms that might be lowest, and the forms and saddles of the lowest routes, aiming at 0.03 eV/Å, on 6 k-points and with a Gaussian smearing of 0.25 eV. Those runs had no spin. It passed by those of the host's hops that the potential, corrected by the case's DFT results, put about 0.3 eV or more under their route's top. For some lesser hop it found only a path that stays under the route's top, and no saddle. Hops in which atoms pass from site to site in a ring round the cell were left out. Each relaxed hop was traced from end to end, in steps that move no atom by more than about 1 Å, so a short one may have no points but its ends and its top. No frequencies were calculated. Each energy is a single point on 36 k-points, with a search for lower electronic states, extrapolated from a smearing of 0.15 eV. There the program solves a few k-points and interpolates to the rest, and the search's trials take a coarser mesh. The other methods are such single points on r²SCAN's deciding structures, on 36 k-points, scaled to their own volume of Cu: PBEsol (480 eV, lengths × 0.9964) and RPBE (480 eV, lengths × 1.0269). Lengths, charges and moments are r²SCAN's. A route is a chain of hops that carries La on without end, at least partly along the named direction, and its migration barrier is its highest point over that defect's lowest form. A guest and its vacancy or extra atom travel together, within about half the cell's width, so routes on which they part are left out. Each activation energy counts from the lowest state in its own cell, so where the interface binds the mover it can have a higher one than the crystal and still carry more. An activation energy adds the cost of forming that defect from the lowest state of La in the same cell, with the host's atoms taken from or given to the perfect crystal.", "known_errors": "In random cases without a gap, a second search, twice as hard and on another potential, changed the easiest direction's value by 0.03 eV on average (2% of the mean value), and by over 0.1 eV in 4 of 32, and the other direction's by 0.02 eV on average (1% of the mean value), and by over 0.1 eV in 3 of 32. In tests, mostly of metals' grain boundaries, a new search in a cell of about twice the area changed the easiest direction's value by 0.15 eV on average (8% of the mean value), and by over 0.1 eV in 7 of 12, and the other direction's by 0.13 eV on average (6% of the mean value), and by over 0.1 eV in 3 of 11. One ordered boundary or interface at 0 K isn't a real one, which is more disordered and has many routes.", "lab_check": "This sort missed its lab check, of activation energies along wires' interfaces. Differences between liners or caps were off by 0.39 eV, or 128% of their measured size. Real liners and caps are often amorphous, and ours are crystals.", "clean_interface": {"method": "r²SCAN", "surface_cells_of_wire_and_partner": [4, 3], "angle_between_their_shortest_lattice_vectors_deg": 30.0, "wire_strain_percent": 0, "partner_principal_strains_percent": [-2.4, -2.4], "wire_thickness_A": 14.0, "partner_thickness_A": 8.9, "wire_atoms_in_a_full_layer": 12, "wire_atoms_added_at_the_interface": 0, "wires_outer_layers": [{"atoms": 12, "spacing_from_the_partners_first_layer_A": 1.69}], "pairs_across_the_interface": {"Cu-N": {"shortest_A": 1.9, "within_2.44_A": {"pairs_per_nm2": 31.6, "mean_A": 2.13}}, "Cu-Ti": {"shortest_A": 2.81, "within_3.5_A": {"pairs_per_nm2": 27.1, "mean_A": 3.06}}}, "work_of_separation_J_m2": 2.07, "work_of_parting_one_layer_within_the_wire_J_m2": 3.47, "found_by": "learned potentials' searches over translations and the number of the wire's atoms, with the lowest forms relaxed in r²SCAN. The orientation and termination were chosen, and the interface was kept sharp."}, "doubts": ["Some of these results are doubtful; see the notes after them."], "in_the_perfect_crystal": [{"defect": "La on a site", "searched": {"PET-MAD": {"starts": 5, "forms": 1}, "r²SCAN": {"forms": 1}}, "forms": [{"form": "A", "La": {"neighbours_A": {"Cu": [2.72, 2.72, 2.72, 2.72, 2.72, 2.72, 2.72, 2.72, 2.72, 2.72, 2.72, 2.73]}, "next_atom_beyond_those_A": 3.56, "Voronoi_volume_A3": 14.3, "from_the_nearest_Cu_site_A": 0.0, "Bader_charge_e": 1.11}, "over_the_lowest_form_eV": {"r²SCAN": 0.0}}], "lowest_form_over_the_lowest_state_of_La_here_eV": {"r²SCAN": 0.19, "PBEsol": 0.05, "RPBE": 0.13}}, {"defect": "La in place of Cu, with one Cu vacancy", "searched": {"PET-MAD": {"starts": 20, "forms": 6, "paths": 8}, "r²SCAN": {"forms": 2, "paths": 1}}, "forms": [{"form": "A", "La": {"neighbours_A": {"Cu": [2.58, 2.58, 2.58, 2.58, 2.91, 2.91, 2.91, 2.91]}, "next_atom_beyond_those_A": 3.31, "Voronoi_volume_A3": 17.0, "from_the_nearest_Cu_site_A": 1.26, "Bader_charge_e": 1.3}, "emptiest_Cu_site_before_it_was_emptied": {"neighbours_A": {"Cu": [2.53, 2.53, 2.53, 2.53, 2.53, 2.53, 2.53, 2.53, 2.53, 2.53, 2.53, 2.53]}, "next_atom_beyond_those_A": 3.58, "Voronoi_volume_A3": 11.4}, "nearest_atom_to_that_site_now_A": 1.27, "La_to_that_A": 1.27, "over_the_lowest_form_eV": {"r²SCAN": 0.0}}, {"form": "B", "La": {"neighbours_A": {"Cu": [2.71, 2.71, 2.72, 2.72, 2.72, 2.73, 2.73, 2.74, 2.74, 2.74, 2.75, 2.75]}, "next_atom_beyond_those_A": 3.54, "Voronoi_volume_A3": 14.4, "from_the_nearest_Cu_site_A": 0.04, "Bader_charge_e": 1.11}, "emptiest_Cu_site_before_it_was_emptied": {"neighbours_A": {"Cu": [2.53, 2.53, 2.53, 2.53, 2.53, 2.53, 2.53, 2.53, 2.53, 2.53, 2.53, 2.53]}, "next_atom_beyond_those_A": 3.58, "Voronoi_volume_A3": 11.4}, "nearest_atom_to_that_site_now_A": 2.31, "La_to_that_A": 4.34, "over_the_lowest_form_eV": {"r²SCAN": 1.26}}], "lowest_form_over_the_lowest_state_of_La_here_eV": {"r²SCAN": 0.0, "PBEsol": 0.0, "RPBE": 0.0}, "main_hops": [{"hop": 1, "between_forms": ["A", "B"], "atoms_that_move_A": [["Cu", 2.3], ["La", 1.23]], "La_at_the_top": {"neighbours_A": {"Cu": [2.66, 2.66, 2.68, 2.71, 2.72, 2.74, 2.79, 2.79, 2.8, 2.81, 2.81, 2.86]}, "next_atom_beyond_those_A": 3.36, "Voronoi_volume_A3": 14.7, "Bader_charge_e": 1.16}, "top_over_its_two_ends_eV": {"r²SCAN": [1.33, 0.06]}, "top_over_the_lowest_form_eV": {"r²SCAN": 1.33}}], "lowest_route_in_any_direction": {"hops_in_a_repeat": 4, "repeat_A": 2.53, "highest_hop": 1, "migration_barrier_eV": {"r²SCAN": 1.33, "PBEsol": 1.3, "RPBE": 1.12}}}, {"defect": "La as an interstitial, or on a site beside an interstitial Cu atom", "not_calculated": "The learned potential put this defect's forms, and any routes that it found, over 1 eV above another's."}], "at_the_interface": [{"defect": "La on a site", "searched": {"PET-MAD": {"starts": 20, "forms": 5}, "r²SCAN": {"forms": 1}}, "forms": [{"form": "A", "La": {"height_A": -0.76, "neighbours_A": {"N": [2.33, 2.34, 2.46], "Cu": [2.64, 2.68, 2.7, 2.72, 2.77, 2.77, 2.8, 2.82, 2.9]}, "next_atom_beyond_those_A": 3.18, "Voronoi_volume_A3": 13.1, "from_the_nearest_Cu_site_A": 0.64, "Bader_charge_e": 1.44}, "over_the_lowest_form_eV": {"r²SCAN": 0.0}}]}, {"defect": "La in place of Cu, with one Cu vacancy", "searched": {"PET-MAD": {"starts": 96, "forms": 51, "paths": 224}, "r²SCAN": {"forms": 6, "paths": 3, "further_tops_looked_at": 6}}, "forms": [{"form": "A", "La": {"height_A": -0.78, "neighbours_A": {"N": [2.24, 2.48, 2.51], "Cu": [2.67, 2.8, 2.82, 2.94]}, "next_atom_beyond_those_A": 2.97, "Voronoi_volume_A3": 15.5, "from_the_nearest_Cu_site_A": 1.19, "Bader_charge_e": 1.63}, "emptiest_Cu_site_before_it_was_emptied": {"height_A": -0.96, "neighbours_A": {"N": [1.9], "Cu": [2.44, 2.44, 2.44, 2.51, 2.51, 2.51, 2.56, 2.56, 2.56]}, "next_atom_beyond_those_A": 3.3, "Voronoi_volume_A3": 10.6}, "nearest_atom_to_that_site_now_A": 1.37, "La_to_that_A": 1.37, "host_atoms_well_off_their_sites": 3, "over_the_lowest_form_eV": {"r²SCAN": 0.0}}, {"form": "B", "La": {"height_A": -0.81, "neighbours_A": {"N": [2.24, 2.5, 2.55], "Cu": [2.64, 2.68, 2.71, 2.94]}, "next_atom_beyond_those_A": 2.97, "Voronoi_volume_A3": 15.4, "from_the_nearest_Cu_site_A": 1.2, "Bader_charge_e": 1.62}, "emptiest_Cu_site_before_it_was_emptied": {"height_A": -0.96, "neighbours_A": {"N": [1.9], "Cu": [2.44, 2.44, 2.44, 2.51, 2.51, 2.51, 2.56, 2.56, 2.56]}, "next_atom_beyond_those_A": 3.3, "Voronoi_volume_A3": 10.6}, "nearest_atom_to_that_site_now_A": 1.31, "La_to_that_A": 1.31, "over_the_lowest_form_eV": {"r²SCAN": 0.39}}], "lowest_form_over_the_lowest_state_of_La_here_eV": {"r²SCAN": 0.0, "PBEsol": 0.0, "RPBE": 0.0}, "main_hops": [{"hop": 1, "between_forms": ["A", "B"], "atoms_that_move_A": [["Cu", 3.0], ["Cu", 2.92], ["La", 2.39], ["Cu", 1.08], ["Cu", 1.03], ["Cu", 1.01], ["Cu", 0.91], ["Cu", 0.88]], "La_at_the_top": {"height_A": -0.81, "neighbours_A": {"N": [2.22, 2.4]}, "next_atom_beyond_those_A": 2.71, "Voronoi_volume_A3": 14.2, "Bader_charge_e": 1.52}, "top": "A saddle that converged only to 0.06 eV/Å.", "top_over_its_two_ends_eV": {"r²SCAN": [1.41, 1.02]}, "top_over_the_lowest_form_eV": {"r²SCAN": 1.41}}], "lowest_route_along_[-101]": {"hops_in_a_repeat": 9, "repeat_A": {"[-101]": 5.06, "[1-21]": 0.0}, "highest_hop": 1, "migration_barrier_eV": {"r²SCAN": 1.41, "PBEsol": 1.43, "RPBE": 1.26}}, "lowest_route_along_[1-21]": {"hops_in_a_repeat": 9, "repeat_A": {"[-101]": 2.53, "[1-21]": 4.38}, "highest_hop": 1, "migration_barrier_eV": {"r²SCAN": 1.41, "PBEsol": 1.43, "RPBE": 1.26}}}, {"defect": "La as an interstitial, or on a site beside an interstitial Cu atom", "not_calculated": "The learned potential put this defect's forms, and any routes that it found, over 1 eV above another's."}], "result": {"in the perfect crystal": {"carried_in_r²SCAN_by": "La in place of Cu, with one Cu vacancy", "activation_energy_eV": {"r²SCAN": 1.33, "PBEsol": 1.3, "RPBE": 1.12}}, "along [-101]": {"carried_in_r²SCAN_by": "La in place of Cu, with one Cu vacancy", "activation_energy_eV": {"r²SCAN": 1.41, "PBEsol": 1.43, "RPBE": 1.26}}, "along [1-21]": {"carried_in_r²SCAN_by": "La in place of Cu, with one Cu vacancy", "activation_energy_eV": {"r²SCAN": 1.41, "PBEsol": 1.43, "RPBE": 1.26}}, "segregation_energy_eV_negative_if_bound": {"r²SCAN": -2.7, "PBEsol": -2.67, "RPBE": -2.88}, "easiest_top_over_the_lowest_state_in_the_perfect_crystal_eV": {"r²SCAN": -1.29, "PBEsol": -1.24, "RPBE": -1.62}, "easiest_direction_less_the_perfect_crystal_eV": {"r²SCAN": 0.08, "PBEsol": 0.13, "RPBE": 0.14}, "agreement": "The methods agree on the sign. In r²SCAN, PBEsol and RPBE the activation energy is higher along the interface. They span 0.06 eV, or 43% of the largest.", "with_the_segregation_energy_counted": {"about": "That difference plus the segregation energy is the change in the activation energy of the flux of La, while it's dilute and in equilibrium with the perfect crystal. A strongly bound one soon fills its sites, and then gains less.", "easiest_direction_less_the_perfect_crystal_eV": {"r²SCAN": -2.62, "PBEsol": -2.54, "RPBE": -2.74}, "agreement": "The methods agree on the sign. In r²SCAN, PBEsol and RPBE that flux has a lower activation energy along the interface. They span 0.20 eV, or 7% of the largest."}, "log10_rates": {"about": "The common logarithm of (kT/h) exp(−E/kT), per second, with that activation energy as E. The prefactor is assumed, and entropies and correlation are left out, so it may be off by a few powers of ten.", "at_100_C": {"easiest direction": {"r²SCAN": -6.2, "PBEsol": -6.4, "RPBE": -4.1, "spread": 2.3}, "perfect crystal": {"r²SCAN": -5.1, "PBEsol": -4.7, "RPBE": -2.2, "spread": 2.9}}, "at_400_C": {"easiest direction": {"r²SCAN": 2.6, "PBEsol": 2.4, "RPBE": 3.7, "spread": 1.3}, "perfect crystal": {"r²SCAN": 3.2, "PBEsol": 3.4, "RPBE": 4.8, "spread": 1.6}}}}, "structures": {"of": "La in place of Cu, with one Cu vacancy, at the interface, relaxed in r²SCAN", "cell_A": [[7.5849, 4.3791, 0.0], [-7.5849, 4.3791, 0.0], [0.0, 0.0, 22.9093]], "interface_at_z_A": 11.45, "symbols": "Ti Ti Ti N N N Ti Ti Ti N N N Ti Ti Ti N N N Cu Cu Cu Cu Cu Cu Cu Cu Cu Cu Cu Cu N N N Ti Ti Ti N N N Ti Ti Ti N N N N N N Ti Ti Ti N N N Ti Ti Ti N N N N N N Ti Ti Ti N N N Ti Ti Ti N N N Cu Cu Cu Cu Cu Cu Cu Cu Cu Cu Cu Cu Cu Cu Cu Cu Cu Cu Cu Cu Cu Cu Cu Cu Cu Cu Cu Cu Cu Cu Cu Cu Cu Cu Cu Cu Cu Cu Cu Cu Cu Cu Cu Cu Cu Cu Cu Cu Cu Cu Cu Cu Cu Cu Cu Cu Cu Cu Cu Cu Cu Cu Cu Cu Cu Cu Cu Cu Cu Cu La", "lowest_form_A": [[1.69, 2.92, 18.44], [1.68, 0.01, 18.44], [4.21, 1.46, 18.44], [-0.0, 2.92, 19.38], [5.05, 0.01, 19.52], [2.52, 1.47, 19.52], [-0.84, 7.3, 18.44], [-0.85, 4.39, 18.44], [1.68, 5.84, 18.44], [-2.53, 7.3, 19.38], [2.52, 4.38, 19.52], [-0.0, 5.84, 19.52], [4.22, 7.3, 18.44], [4.21, 4.39, 18.44], [6.73, 5.84, 18.44], [2.52, 7.3, 19.38], [7.58, 4.38, 19.52], [5.05, 5.84, 19.52], [-0.0, 2.92, 21.28], [1.27, 0.71, 21.13], [3.8, 0.76, 21.13], [2.5, 2.93, 21.13], [-2.53, 7.3, 21.28], [-1.26, 5.09, 21.13], [1.27, 5.14, 21.13], [-0.03, 7.31, 21.13], [2.52, 7.3, 21.28], [3.8, 5.09, 21.13], [6.33, 5.14, 21.13], [5.03, 7.31, 21.13], [0.04, 2.93, 12.48], [5.09, 0.01, 12.26], [2.54, 1.48, 12.31], [3.39, 0.03, 13.34], [0.86, 1.45, 13.46], [3.41, 2.93, 13.35], [1.71, 0.0, 14.68], [4.24, 1.46, 14.67], [1.72, 2.93, 14.7], [2.55, 1.48, 15.91], [0.01, 2.93, 15.92], [5.08, 0.01, 15.89], [0.85, 1.46, 17.13], [3.38, 2.93, 17.13], [3.38, 0.01, 17.12], [-2.5, 7.31, 12.35], [2.55, 4.39, 12.32], [0.05, 5.81, 12.31], [0.86, 4.42, 13.47], [-1.66, 5.83, 13.35], [0.88, 7.31, 13.34], [-0.84, 4.39, 14.69], [1.71, 5.86, 14.69], [-0.82, 7.31, 14.66], [0.01, 5.86, 15.91], [-2.51, 7.31, 15.89], [2.55, 4.38, 15.91], [-1.68, 5.85, 17.12], [0.85, 7.31, 17.13], [0.85, 4.39, 17.13], [2.56, 7.31, 12.38], [7.63, 4.43, 12.31], [5.08, 5.85, 12.28], [5.92, 4.41, 13.36], [3.39, 5.84, 13.36], [5.92, 7.31, 13.33], [4.24, 4.39, 14.67], [6.75, 5.85, 14.69], [4.24, 7.31, 14.67], [5.08, 5.85, 15.9], [2.54, 7.31, 15.9], [7.6, 4.38, 15.9], [3.38, 5.85, 17.12], [5.9, 7.31, 17.13], [5.91, 4.39, 17.12], [1.22, 2.17, 0.29], [2.48, 0.0, 0.3], [5.0, -0.01, 0.25], [3.72, 2.18, 0.29], [2.42, 1.43, 2.33], [1.16, 3.63, 2.31], [-1.38, 3.64, 2.32], [-0.11, 1.43, 2.32], [1.11, 0.67, 4.36], [-0.16, 2.88, 4.34], [2.37, 2.88, 4.34], [3.63, 0.7, 4.38], [2.33, -0.1, 6.39], [1.05, 2.09, 6.35], [3.57, 2.14, 6.41], [4.84, -0.03, 6.44], [0.97, 3.66, 8.12], [2.25, 1.33, 8.41], [-0.27, 1.38, 8.47], [-1.48, 3.57, 8.54], [3.35, 0.76, 10.57], [0.72, 0.23, 10.44], [-1.32, 6.55, 0.3], [-0.05, 4.38, 0.29], [2.47, 4.37, 0.24], [1.2, 6.56, 0.29], [-0.11, 5.82, 2.33], [-1.37, 8.01, 2.34], [-3.9, 8.02, 2.32], [-2.65, 5.82, 2.32], [-1.46, 5.11, 4.34], [-2.7, 7.29, 4.38], [-0.16, 7.26, 4.37], [1.11, 5.07, 4.34], [-0.29, 4.36, 6.29], [-1.5, 6.56, 6.43], [1.06, 6.48, 6.4], [2.38, 4.35, 6.33], [-1.48, 7.98, 8.62], [-0.34, 5.76, 8.41], [-2.84, 5.82, 8.49], [-4.07, 8.0, 8.42], [-0.8, 7.31, 11.15], [0.76, 5.7, 10.47], [-1.68, 5.1, 10.5], [-3.05, 7.3, 10.46], [3.75, 6.55, 0.3], [5.01, 4.39, 0.3], [7.53, 4.37, 0.25], [6.25, 6.56, 0.29], [4.96, 5.82, 2.35], [3.69, 8.01, 2.33], [1.16, 8.0, 2.32], [2.42, 5.81, 2.31], [3.66, 5.09, 4.37], [2.38, 7.24, 4.36], [4.91, 7.28, 4.39], [6.18, 5.08, 4.4], [4.89, 4.36, 6.46], [3.6, 6.53, 6.46], [6.12, 6.53, 6.45], [7.39, 4.3, 6.44], [3.61, 8.0, 8.51], [4.78, 5.81, 8.56], [2.26, 5.75, 8.5], [1.05, 7.87, 8.43], [4.91, 7.32, 10.7], [5.94, 5.17, 10.57], [3.42, 5.11, 10.62], [2.45, 7.31, 10.47], [1.36, 2.97, 10.67]], "top_of_the_easiest_route_A": [[1.69, 2.92, 18.44], [1.68, 0.01, 18.44], [4.21, 1.46, 18.44], [-0.0, 2.92, 19.38], [5.05, 0.01, 19.52], [2.52, 1.47, 19.52], [-0.84, 7.3, 18.44], [-0.85, 4.39, 18.44], [1.68, 5.84, 18.44], [-2.53, 7.3, 19.38], [2.52, 4.38, 19.52], [-0.0, 5.84, 19.52], [4.22, 7.3, 18.44], [4.21, 4.39, 18.44], [6.73, 5.84, 18.44], [2.52, 7.3, 19.38], [7.58, 4.38, 19.52], [5.05, 5.84, 19.52], [-0.0, 2.92, 21.28], [1.27, 0.71, 21.13], [3.8, 0.76, 21.13], [2.5, 2.93, 21.13], [-2.53, 7.3, 21.28], [-1.26, 5.09, 21.13], [1.27, 5.14, 21.13], [-0.03, 7.31, 21.13], [2.52, 7.3, 21.28], [3.8, 5.09, 21.13], [6.33, 5.14, 21.13], [5.03, 7.31, 21.13], [0.08, 2.94, 12.31], [5.05, -0.02, 12.28], [2.58, 1.45, 12.33], [3.4, 0.0, 13.4], [0.88, 1.46, 13.33], [3.43, 2.93, 13.56], [1.7, 0.01, 14.68], [4.24, 1.44, 14.69], [1.69, 2.92, 14.69], [2.53, 1.46, 15.92], [0.02, 2.91, 15.88], [5.07, 0.01, 15.89], [0.84, 1.46, 17.12], [3.38, 2.92, 17.13], [3.38, 0.0, 17.13], [-2.58, 7.28, 12.33], [2.58, 4.42, 12.47], [0.03, 5.85, 12.29], [0.86, 4.41, 13.36], [-1.67, 5.83, 13.27], [0.87, 7.31, 13.34], [-0.83, 4.38, 14.65], [1.7, 5.85, 14.7], [-0.83, 7.3, 14.65], [0.0, 5.84, 15.88], [-2.5, 7.29, 15.91], [2.54, 4.38, 15.93], [-1.67, 5.84, 17.13], [0.84, 7.3, 17.12], [0.84, 4.38, 17.12], [2.56, 7.3, 12.39], [7.61, 4.4, 12.27], [5.07, 5.82, 12.28], [5.91, 4.38, 13.33], [3.4, 5.87, 13.42], [5.94, 7.31, 13.29], [4.25, 4.39, 14.7], [6.76, 5.84, 14.65], [4.25, 7.3, 14.69], [5.07, 5.83, 15.89], [2.53, 7.31, 15.91], [7.6, 4.38, 15.88], [3.38, 5.85, 17.13], [5.91, 7.3, 17.12], [5.91, 4.39, 17.12], [1.23, 2.19, 0.3], [2.49, 0.02, 0.3], [5.01, 0.01, 0.25], [3.73, 2.2, 0.29], [2.44, 1.47, 2.34], [1.17, 3.67, 2.32], [-1.36, 3.66, 2.33], [-0.08, 1.47, 2.33], [1.14, 0.74, 4.38], [-0.13, 2.94, 4.37], [2.39, 2.94, 4.35], [3.66, 0.73, 4.37], [2.37, -0.03, 6.41], [1.09, 2.21, 6.4], [3.6, 2.19, 6.36], [4.87, -0.0, 6.42], [0.97, 3.72, 8.36], [2.3, 1.4, 8.4], [-0.2, 1.47, 8.48], [-1.47, 3.72, 8.46], [3.55, 0.59, 10.65], [1.04, 0.75, 10.52], [-1.31, 6.56, 0.3], [-0.04, 4.4, 0.29], [2.48, 4.39, 0.25], [1.2, 6.58, 0.3], [-0.1, 5.85, 2.35], [-1.35, 8.04, 2.33], [-3.89, 8.05, 2.32], [-2.63, 5.85, 2.32], [-1.42, 5.13, 4.36], [-2.66, 7.32, 4.36], [-0.13, 7.31, 4.39], [1.12, 5.13, 4.37], [-0.22, 4.44, 6.37], [-1.47, 6.6, 6.42], [1.09, 6.57, 6.46], [2.33, 4.41, 6.38], [-1.48, 8.05, 8.56], [-0.3, 5.92, 8.47], [-2.82, 5.83, 8.44], [-3.89, 8.11, 8.23], [-0.09, 7.46, 10.69], [0.56, 5.22, 10.51], [-0.21, 2.91, 10.42], [-2.22, 6.66, 10.53], [3.75, 6.56, 0.3], [5.02, 4.4, 0.3], [7.54, 4.39, 0.25], [6.26, 6.58, 0.29], [4.97, 5.85, 2.34], [3.7, 8.04, 2.33], [1.17, 8.04, 2.33], [2.44, 5.84, 2.33], [3.66, 5.12, 4.38], [2.4, 7.29, 4.38], [4.92, 7.3, 4.39], [6.22, 5.13, 4.36], [4.96, 4.44, 6.37], [3.62, 6.56, 6.47], [6.16, 6.6, 6.43], [7.43, 4.39, 6.45], [3.6, 8.01, 8.54], [4.89, 5.89, 8.55], [2.31, 5.8, 8.59], [1.06, 8.02, 8.5], [5.07, 7.6, 10.6], [6.11, 5.11, 10.61], [3.79, 5.58, 10.69], [2.28, 7.31, 10.5], [2.59, 3.15, 10.64]]}, "notes_on_the_results": {"doubts": ["For La on a site, at the interface: in its lowest form the two sides have sheared by 0.5 Å, which one defect couldn't do to a wide interface, so its energy depends on the cell's coverage.", "For La in place of Cu, with one Cu vacancy, at the interface: in this narrow cell it can travel through its periodic image, by a closed row of displaced atoms or by leaving a part of itself behind, which is no lone defect's route. Such forms, and the hops whose proposed paths do so, were set aside. ", "For La in place of Cu, with one Cu vacancy, at the interface: its highest hop along [-101] moves 8 atoms at once, by 13.2 Å in all, in a cell only 8.8 Å wide, so its barrier may depend on that width.", "For La in place of Cu, with one Cu vacancy, at the interface: its highest hop along [1-21] moves 8 atoms at once, by 13.2 Å in all, in a cell only 8.8 Å wide, so its barrier may depend on that width."]}, "run_times": ["search for forms and paths on the learned potential PET-MAD, 23 runs (107 to 147 atoms): 2 to 2,202 s each on 8 vCPUs (AMD EPYC, Intel Xeon).", "search for forms and paths on the learned potential PET-MAD, 3 runs (146 to 148 atoms): 3,150 to 3,821 s each on 16 vCPUs (AMD EPYC).", "force constants on the learned potential PET-MAD, from which DFT's optimiser starts, 12 runs (146 to 147 atoms): 45 to 295 s each on 8 vCPUs (AMD EPYC, Intel Xeon).", "r²SCAN relaxations of forms, paths and saddles in the DFT code, 18 runs (146 to 147 atoms): 11 to 403 s each on one H100.", "r²SCAN single point, with a search for lower electronic states, in the DFT code, 10 runs (107 to 147 atoms): 38 to 63 s each on one H100.", "PBEsol stresses of the perfect crystal, for its lattice, in the DFT code (1 atoms): 4 s on 16 vCPUs (AMD EPYC).", "PBEsol single point, with a search for lower electronic states, in the DFT code, 8 runs (107 to 147 atoms): 25 to 38 s each on one H100.", "RPBE stresses of the perfect crystal, for its lattice, in the DFT code (1 atoms): 5 s on 16 vCPUs (AMD EPYC).", "RPBE single point, with a search for lower electronic states, in the DFT code, 8 runs (107 to 147 atoms): 26 to 43 s each on one H100.", "r²SCAN relaxations of forms, paths and saddles in the DFT code, 4 runs (107 to 108 atoms): 238 to 564 s each on 8 vCPUs (AMD EPYC 9755)."]}